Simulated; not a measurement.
{"formula": "AgPdGaO4", "space_group": "Imma", "property": "Bader charges", "method": {"name": "r²SCAN, with Bader's analysis of the density", "program": "our DFT code", "known_error": "In our tests on over 100 crystals, our DFT code's and VASP's mean charges of an element differed by 0.01 e in the median, and by about 0.3 e at most, in perchlorates, where our DFT code's match a calculation with all the electrons."}, "notes": ["Sites are numbered by element in the order of the structure's list, and are given only where an element's atoms differ by 0.05 e or more.", "A Bader charge is not an oxidation state: in a salt it's usually smaller, and in an alloy it also counts how the atoms share the space.", "Our own script averages the atoms' charges, and gives any maximum of the density on a bond between two like atoms of a non-metal or metalloid to those atoms.", "The remaining notes are on the crystal's structure and ground state.", "r²SCAN puts Cu's and Ag's filled d levels too high, so such a compound's gap is typically 0.8 to 1.5 eV too narrow, and can close."], "structure": {"cell": {"a": 6.026, "b": 6.33, "c": 8.724}, "sites": [["Ag", "4e", 0, 0.25, 0.6406], ["Pd", "4a", 0, 0, 0], ["Ga", "4c", 0.25, 0.25, 0.25], ["O", "8h", 0, 0.0462, 0.2313], ["O", "8i", 0.2132, 0.25, 0.0183]], "relaxed_in": "r²SCAN", "starting_structure": "a calculated one from the Alexandria database"}, "values": {"mean_charges_e": {"Ag": 0.76, "Pd": 1.41, "Ga": 1.97, "O": -1.03}, "charges_of_unlike_sites_e": {"O1": -1.11, "O2": -0.95}, "mean_basin_volumes_Å3": {"Ag": 18.6, "Pd": 11.9, "Ga": 7.4, "O": 11.3}}, "ground_state": {"method": "r²SCAN", "program": "our DFT code", "energy_above_hull_meV_per_atom": 46, "magnetic_order": "none"}, "run_times": {"this_property": ["Our DFT code, r²SCAN single point with Bader charges (14 atoms, 6×6×6 k-mesh): 23 s on 4 vCPUs (AMD EPYC)."]}}